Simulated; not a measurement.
{"formula": "ZnSiP2", "space_group": "I-42d", "property": "the thermal expansion, the Grüneisen parameter, and the volume and bulk modulus when warm", "method": {"name": "quasi-harmonic phonons, starting from the crystal as relaxed in r²SCAN", "program": "The DFT code; the learned potential PET-OMAD; the learned potential PET-MAD; the learned potential PET-OMat", "settings": {"functional": "PBEsol", "axes": false}, "run_in": "PBEsol", "by_quantity": ["bulk modulus: PBEsol, Reuss's bound at 300 K, on the crystal relaxed again in that", "Grüneisen parameter: PBEsol, quasi-harmonic to first order, at 300 K, on the crystal relaxed again in that", "heat capacity: PBEsol, quasi-harmonic to first order, at constant pressure, with the electrons' part, if any, at 300 K, on the crystal relaxed again in that", "linear thermal expansion: PBEsol, quasi-harmonic to first order, at 300 K, on the crystal relaxed again in that; a mean over directions", "mean linear thermal expansion: PBEsol, quasi-harmonic to first order, on the crystal relaxed again in that; a mean over directions"], "in_general": "Phonons at a few wavevectors are calculated with the crystal pulled and pushed, after relaxing it in the chosen functional. Grüneisen's relation gives the expansion, at the volume of 0 K. Further anharmonicity and magnetic disorder are left out. For 50 simple crystals at 300 K, PBEsol and r²SCAN were typically 5–10% off measurement, and one time in ten a quarter off (Adachi, 2009; Corruccini and Gniewek, 1961; others). The DFT code gives the forces and stresses. Our own scripts take the compliance and the phonons by finite differences, and sum over the modes. Learned potentials, on structures that they relaxed, usually guide the choice of wavevectors and swelling.", "caveats": ["Learned potentials only chose its wavevectors and screened its stability.", "This first-order formula was chosen here over the full quasi-harmonic one because it matched measured expansions better, and this crystal may have been among those compared."]}, "caution": "Some of these results are doubtful; see the notes after them.", "structure": {"cell": {"a": 5.377, "c": 10.466}, "sites": [["Zn", "4a", 0, 0, 0], ["Si", "4b", 0, 0, 0.5], ["P", "8d", 0.2668, 0.25, 0.125]], "relaxed_in": "r²SCAN", "starting_structure": "a calculated one from the Open Quantum Materials Database"}, "values": {"mean_linear_thermal_expansion_at_300_K_by_PBEsol_in_10⁻⁶/K": 5.0, "mean_linear_thermal_expansion_from_300_to_1000_K_by_PBEsol_in_10⁻⁶/K": 6.0, "mean_Grüneisen_parameter_at_300_K_by_PBEsol": 0.74, "thermal_pressure_coefficient_at_300_K_by_PBEsol_in_MPa/K": 1.37, "Reuss_bulk_modulus_at_300_K_by_PBEsol_in_GPa": "90.2 (and 92.8 at 0 K without vibrations)", "heat_capacity_at_constant_pressure_at_300_K_by_PBEsol_in_J/(K·mol_of_atoms)": 21.0, "volume_at_300_K_with_vibrations_by_PBEsol_in_Å³_per_atom": "18.84 (and 18.70 without them)", "mean_linear_thermal_expansion_at_300_K_in_the_full_quasi-harmonic_approximation_by_PBEsol_in_10⁻⁶/K": 5.1, "share_of_the_positive_part_of_the_expansion_at_300_K_that_modes_with_a_negative_Grüneisen_parameter_cancel_by_PBEsol_in_%": 5}, "notes_on_the_results": {"notes": ["Thermal expansion, quasi-harmonic to first order, in the DFT code with PBEsol, after relaxing the crystal again in that method, to 18.70 Å³ per atom. The phonons are frozen waves at 3 special wavevectors, in supercells of up to 32 atoms, with the crystal pulled and pushed by up to 0.8%. As a check, another set that samples the zone more coarsely (3 special wavevectors, in supercells of up to 32 atoms) gives a mean coefficient of 4.9 × 10⁻⁶/K and a mean Grüneisen parameter of 0.72. Both sets were chosen by the learned potentials PET-OMAD and PET-MAD, which give 4.4 and 6.3 × 10⁻⁶/K for the mean coefficient, on structures that the potentials relaxed and DFT didn't.", "At 300 K the mean linear coefficient is 5.0 × 10⁻⁶/K. The mean coefficient is 1.1 at 100 K, 3.7 at 200 K, 5.6 at 400 K, 5.9 at 500 K, 6.2 at 700 K, 6.4 at 1000 K and 6.5 at 1300 K, and averages 6.0 from 300 to 1000 K. The modes and the stiffness are kept as at 0 K, so a real crystal's coefficient usually rises further when hot.", "At 300 K the coefficient is the mean Grüneisen parameter, 0.74, times the heat capacity, 1.85 J/(K cm³), over three times the bulk modulus, 90.9 GPa by Reuss's bound, all at the volume that zero-point motion gives at 0 K. The first two multiply to the thermal pressure coefficient, by which the pressure rises at fixed volume: 1.37 MPa/K. The full quasi-harmonic approximation, which lets the crystal soften as it swells and here, as a simplification, takes each frequency as a straight line in the strain, gives 5.1 × 10⁻⁶/K, and in insulators tends to overshoot.", "The lowest third of the modes, at 116 cm⁻¹ on average and with 54% of their kinetic energy on Zn, have a Grüneisen parameter of −0.03, and add −0.1 × 10⁻⁶/K to the mean coefficient. For the middle third (285 cm⁻¹, 65% on P) those are 1.17 and 2.7, and for the highest (445 cm⁻¹, 56% on P) 1.28 and 2.4. In the coarser set of wavevectors the parameters differ from these by up to 0.05, and the frequencies by up to 1%. Modes with a negative Grüneisen parameter cancel 5% of what the rest adds. In the coarser set that share is 10%.", "Zero-point motion changes the static crystal's volume by +0.53%, and warming to 300 K by a further +0.22%, which makes 18.84 Å³ per atom. That takes the bulk modulus from the static crystal's 92.8 GPa to 90.2. The heat capacity at 300 K is 21.0 J/(K·mol of atoms) at constant volume, and 21.0 at constant pressure.", "The calculated modes' frequencies follow, in cm⁻¹ at the volume of 0 K, with each one's Grüneisen parameter under an even pressure in brackets. At q = (1/4, 0, 1/4), which stands for 25.0% of the zone: 59 (0.01), 71 (0.22), 100 (0.13), 109 (−0.27), 110 (0.33), 128 (0.46), 147 (0.04), 174 (0.20), 175 (0.24), 245 (1.07), 256 (1.09), 295 (0.93), 312 (1.42), 329 (1.39), 333 (1.34), 337 (1.35), 346 (1.26), 368 (1.22), 449 (1.39), 459 (1.34), 462 (1.34), 473 (1.36), 485 (1.26), 498 (1.14). At q = (1/4, 0, 3/4), which stands for 25.0% of the zone: 81 (−0.17), 95 (−0.07), 100 (−0.30), 111 (−0.11), 112 (0.11), 123 (0.09), 157 (−0.20), 160 (−0.16), 191 (0.64), 246 (1.05), 257 (1.01), 266 (1.33), 311 (1.49), 320 (1.55), 334 (1.35), 339 (1.42), 358 (1.23), 370 (1.22), 457 (1.31), 468 (1.32), 471 (1.33), 475 (1.31), 485 (1.13), 490 (1.23). At q = (1/2, 1/4, 1/4), which stands for 50.0% of the zone: 86 (−0.54), 92 (−0.24), 98 (−0.31), 106 (0.06), 114 (0.13), 124 (0.18), 151 (−0.02), 171 (0.14), 207 (0.99), 233 (1.11), 260 (1.01), 275 (0.96), 310 (1.41), 324 (1.45), 331 (1.31), 338 (1.38), 358 (1.27), 370 (1.23), 451 (1.34), 462 (1.32), 471 (1.29), 477 (1.34), 482 (1.29), 487 (1.18). Here q is in the reciprocal axes of the conventional cell.", "In DFT the crystal is stable at the wavevectors that were calculated, near the volume that zero-point motion gives it, and hasn't been tested elsewhere. It is stable throughout the zone in the learned potentials PET-OMAD, PET-MAD and PET-OMat, on structures that the potentials relaxed and DFT didn't. Left out are defects, melting and other changes of phase, and any anharmonicity beyond the modes' shift with strain."]}, "run_times": {"this_calculation": ["PBEsol single point, 12 runs (8 atoms): from 1 s (75 k-points) to 3 s (245 k-points) on 4 vCPUs (AMD EPYC), summing to 24 s.", "PBEsol single point, 126 runs (32 atoms): from 8 s (36 k-points) to 32 s (48 k-points) on 16 vCPUs, summing to 28 min.", "PBEsol relaxation (8 atoms, 75 k-points, 5 steps): 6 s on 4 vCPUs (AMD EPYC).", "The learned potential PET-OMAD, relaxation, and quasi-harmonic phonons in supercells (8-atom unit cell): 64 s on 4 vCPUs (AMD EPYC).", "The learned potential PET-MAD, relaxation, and quasi-harmonic phonons in supercells (8-atom unit cell): 96 s on 4 vCPUs (AMD EPYC).", "The learned potential PET-OMat, relaxation, and quasi-harmonic phonons in supercells (8-atom unit cell): 88 s on 4 vCPUs (AMD EPYC).", "Together these used 7.9 vCPU-hours."]}}